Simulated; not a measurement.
{"formula": "La3CuGe2", "space_group": "Pnma", "property": "magnetic ground state among collinear orders", "method": {"name": "r²SCAN", "program": "dft", "known_error": "On metals with no moment on V to Ni or in an f shell in our tests, it told rightly whether a magnet has a net moment or is an antiferromagnet in 4 of 7, gave moments to 7 of 18 that have no magnetic order, and made weak magnets' moments several times too large. Its competing phases and elements may have used any of our builds. Put on one zero, their energies agreed within 0.13 meV per atom in nine of ten, but about one magnetic run in fifty ended in another state."}, "notes": ["The moments are spins alone, and a site's is that within a sphere whose radius is about 0.4 of its atom's shortest bond.", "A label such as La1 counts that element's sites, in the structure's order.", "The polarisation is averaged over about 0.1 eV.", "r²SCAN can give a metal moments that are too large, or that the real one lacks, and can choose the wrong order."], "caution": "Some of these results are doubtful; see the notes after them.", "values": {"magnetic_order": "ferromagnetic", "kind_of_order_is_decided_in_this_method": true, "net_moment_μB_per_formula_unit": 1.88, "magnetisation_T": 0.14, "site_moments_μB": {"La1": 0.23, "La2": 0.22, "La3": 0.15, "Cu": 0.04}, "spin_polarisation_at_fermi_level_percent": 62, "list_of_orders": [{"order": "parallel spins", "energy_meV_per_magnetic_atom": 0}, {"order": "parallel spins (0.2 μB on only 1/3 of the La)", "energy_meV_per_magnetic_atom": 9.2}, {"order": "spins opposed in none of the La1–La1 pairs at 3.99 Å and all at 6.79 Å (0.2 μB on only 1/3 of the La)", "energy_meV_per_magnetic_atom": 10.5}]}, "structure": {"cell": {"a": 12.144, "b": 4.366, "c": 12.16}, "sites": [["La", "4c", 0.0567, 0.25, 0.1252], ["La", "4c", 0.206, 0.25, 0.8073], ["La", "4c", 0.3765, 0.25, 0.0624], ["Cu", "4c", 0.1295, 0.25, 0.3707], ["Ge", "4c", 0.3052, 0.25, 0.4945], ["Ge", "4c", 0.4711, 0.25, 0.8206]], "relaxed_in": "r²SCAN", "starting_structure": "a calculated one from the Alexandria database"}, "ground_state": {"method": "r²SCAN", "program": "dft", "energy_above_hull_meV_per_atom": 28}, "notes_on_the_results": {"notes": ["By their coarse meshes of k-points, the list's energies can be several meV off.", "This is the lowest state found from 33 collinear starts. The list's distances and energies, per La, are from rougher runs with fewer k-points, on the structure relaxed from parallel spins. With the two compared states relaxed and with the full k-points, the best other state lies 7.0 meV per La higher. The list leaves out further states, from +11.4 up."]}}